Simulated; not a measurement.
{"formula": "MgScInSe3", "space_group": "Cmcm", "property": "large polarons", "method": {"name": "r²SCAN+rVV10, by Fröhlich's model and Feynman's solution of it, from the band masses, the Born charges and the vibrations at Γ, with the response to a field in r²SCAN", "program": "dft", "known_error": "In our tests on six simple semiconductors and halides, the electrons' coupling lay within 20% of the value that follows from measurements in five (listed by Devreese, arXiv:cond-mat/0004497) and was half of it in CuCl (whose measured phonon we took from memory), and holes, edges of d or f bands and compounds of Pb, Bi or Po weren't tested."}, "notes": ["The remaining notes are on the crystal's structure and ground state.", "The gap in r²SCAN+rVV10 is typically 20 to 30% too narrow, by our tests."], "caution": "Some of these results are doubtful; see the notes after them.", "values": {"electron_frohlich_coupling": null, "electron_polaron_binding_meV": null, "electron_polaron_mass_m_e": null, "hole_frohlich_coupling": null, "hole_polaron_binding_meV": null, "hole_polaron_mass_m_e": null, "mean_longitudinal_polar_phonon_meV": null}, "structure": {"cell": {"a": 3.976, "b": 14.07, "c": 10.721}, "sites": [["Mg", "4c", 0, 0.4353, 0.25], ["Sc", "4a", 0, 0, 0], ["In", "4c", 0, 0.7221, 0.25], ["Se", "4c", 0, 0.0531, 0.25], ["Se", "8f", 0, 0.369, 0.0343]], "relaxed_in": "r²SCAN+rVV10", "starting_structure": "a calculated one from the Open Quantum Materials Database"}, "ground_state": {"method": "r²SCAN+rVV10", "program": "dft", "energy_above_hull_meV_per_atom": 120, "magnetic_order": "none"}, "notes_on_the_results": {"notes": ["A vibration at Γ is imaginary, at 38i cm⁻¹, so the crystal would distort. That vibration's kinetic energy is 69% In and 24% Se. The model can't be solved with that vibration. ε∞, which doesn't depend on the vibrations, is 8.50."]}, "run_times": {"this_property": ["r²SCAN+rVV10 finite-difference Γ-point phonons with their ground state (12 atoms, 81 k-points): 2.4 min on 16 vCPUs (Intel Xeon).", "r²SCAN DFPT permittivity and Born charges with their ground state (12 atoms, 81 k-points, further k-points of its own for the field's response): 48 s on 16 vCPUs (Intel Xeon).", "r²SCAN+rVV10 single point with band energies, 2 runs (12 atoms, 48 k-points): 11 s (bands at 91 k-points) and 17 s (bands at 99 k-points) on 16 vCPUs (Intel Xeon).", "r²SCAN+rVV10 single point with band energies, 6 runs (12 atoms, 48 k-points): from 11 s (bands at 4 k-points) to 22 s (bands at 11 k-points) on 4 vCPUs (Intel Xeon), summing to 95 s.", "Together these used 65 vCPU-minutes."]}}